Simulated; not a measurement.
{"material": "amorphous SiO₂/largely crystalline HfO₂ with an oxide layer of 75% Sm and 25% Ga", "family": "dipole layers between amorphous silica and largely crystalline hafnia", "design": {"dopant": "Sm", "codopant": "Ga", "share": 25}, "added_cations_1e14_per_cm2": {"Ga": 1.81, "Sm": 5.44}, "method": "Learned potentials made this structure. NEP89 quenched the two films, and PET-MAD relaxed them, and then, with every mass set to 25 u, melted the middle of the stack at 5000 K, held it at 3200 K for 4.5 ps, cooled it to 1400 K in 9 ps and then to 100 K, and relaxed it. r²SCAN in our DFT code at 500 eV (PAW, Γ point, dipole correction) then relaxed it for up to 12 steps, towards 0.12 eV/Å. Atoms tagged 0 stayed where the potentials put them, and those tagged 2 moved as one body. The undoped stacks' and crystalline oxides' values were calculated beforehand in our DFT code, with the same PAW files. A threshold shift is the vacuum step of a blank, which is the same stack with a layer of HfO₂, less this stack's. The learned potential is poor for open 4f shells, so it melted Y in place of Sm, and only the DFT relaxation tells the two apart. There Sm is trivalent, with its 4f electrons held in the core, so their levels are left out of the gap.", "check_against_measurements": "This method missed its check: for six elements, differences between mean shifts were 0.32 V off, where 0.25 was allowed and predicting no change gives 0.44. That supports a large change's direction, and not its size. The other quantities are unchecked. No measured shift was compared for Ga. No measured shift was compared for Sm.", "limits": "There is no silicon channel, gate metal or fixed charge, and the layer was put at the interface by hand. The potentials have no explicit long-range electrostatics. PET-MAD's energies favour large dipoles more than r²SCAN's do, so it probably exaggerates differences between layers. The slab's free faces can set its gap. The melt's height is fixed by an assumed volume for each oxide, which the added thickness mostly repeats.", "note": "This is one small glass. Its step scatters from glass to glass by 0.6 to 1.2 V, depending on the layer, so only the mean of many is a prediction. A state's shares are as our DFT code divides it among the atoms, and another division would give other shares.", "caution": "Some of these results are doubtful; see the notes after them.", "zero_of_the_shifts": "The blank only adds HfO₂ to HfO₂, which should shift nothing, yet its vacuum step lies 0.26 ± 0.05 V from that of the stack with no layer, for an unknown cause. So the zero of these shifts is unsure by about that much, and those from the blank were mostly more negative than the measured ones.", "threshold_shift_of_all_cells_V": {"mean": -0.354, "standard_error": 0.072, "cells": 126, "mean_from_the_stack_with_no_layer": -0.102}, "r2SCAN": {"vacuum_step_hafnia_less_silica_eV": -0.615, "slab_gap_eV": 4.068, "highest_filled_state_shares": {"Si": 0.0, "O": 0.96, "Hf": 0.04, "Sm": 0.0, "Ga": 0.0}, "lowest_empty_state_shares": {"Si": 0.04, "O": 0.56, "Hf": 0.23, "Sm": 0.12, "Ga": 0.05}, "threshold_shift_V": -1.18, "largest_force_left_eV_per_angstrom": 1.08, "dopants": {"Ga": {"effective_coordination_number": 3.75, "oxygen_bond_angstrom": 1.855, "share_of_its_oxygens_on_Si": 0.43, "share_of_its_oxygens_on_Hf": 0.43}, "Sm": {"effective_coordination_number": 5.51, "oxygen_bond_angstrom": 2.347, "share_of_its_oxygens_on_Si": 0.42, "share_of_its_oxygens_on_Hf": 0.62}}, "Si_O_Si_bridges": 42, "oxygens_on_one_Si": 12, "O_O_bonds": 0}, "structure_from_the_learned_potentials": {"cell_angstrom": [10.5, 10.5, 29.0], "elements": "Si O O Si O O Si O O O O O O O O O O O Si Si O Si O O O O Si Si O O Si O O Si Si O Si O Si Si O O O O Si Si O O O O O O O Si Si O O O Si Si Si O O Si O O O Si O O O Si O O O O Hf O O O O Hf O O O O Hf O O O O O O Hf O Hf O O Hf O O O O Hf Hf Hf Hf Hf O Hf Hf Hf Hf O Hf Hf Hf O Hf O O O O Hf O Hf O O O O O O O O O O Hf O O Hf O Hf O O O Sm O O O Sm O Sm Ga Ga O O O O O Sm O Sm O Sm", "tags": "00100110100011011001000010011011101100100111100001101101110010010111010111121121111211222212122221221222112121112122112211122111221212221122211211111111111111111111", "positions_angstrom": [[9.808, 4.388, 6.062], [6.827, 3.411, 7.856], [8.848, 6.478, 12.116], [0.954, 9.727, 6.509], [6.502, 7.398, 5.513], [4.927, 6.626, 9.923], [2.996, 4.483, 9.194], [2.878, 5.903, 8.418], [8.539, 7.61, 9.862], [0.759, 0.532, 5.523], [5.803, 4.938, 6.065], [9.678, 7.114, 7.517], [6.594, 9.352, 13.789], [3.357, 8.51, 9.23], [9.866, 4.404, 7.676], [0.372, 7.962, 11.293], [10.392, 5.784, 9.914], [4.779, 7.23, 7.35], [6.358, 0.833, 6.497], [8.668, 0.421, 11.243], [8.28, 4.0, 5.667], [10.03, 7.358, 5.954], [0.396, 3.266, 5.569], [7.738, 0.859, 7.396], [6.137, 4.318, 10.308], [0.888, 8.255, 5.828], [6.811, 3.658, 6.259], [9.718, 6.94, 10.833], [2.445, 9.52, 11.455], [4.859, 0.7, 7.213], [10.489, 4.333, 9.189], [2.635, 6.946, 12.242], [9.91, 3.326, 10.331], [3.263, 0.778, 7.648], [5.808, 3.294, 9.086], [3.532, 4.615, 10.812], [3.914, 7.117, 8.693], [10.159, 9.804, 7.531], [5.642, 1.067, 11.002], [6.037, 6.415, 6.708], [4.265, 3.652, 8.674], [3.372, 4.002, 13.56], [5.819, 1.77, 9.552], [1.551, 3.852, 9.056], [5.067, 5.37, 10.94], [0.844, 1.93, 6.374], [7.196, 6.24, 7.867], [6.655, 10.052, 5.516], [10.175, 5.834, 5.387], [10.432, 3.574, 13.085], [9.582, 4.122, 15.865], [2.39, 1.992, 6.937], [1.318, 8.65, 13.777], [3.445, 9.808, 10.214], [7.415, 8.677, 5.91], [8.626, 9.61, 12.275], [1.676, 2.402, 11.51], [3.14, 0.636, 9.282], [9.21, 0.554, 8.043], [8.287, 7.394, 8.285], [0.105, 2.721, 11.717], [6.299, 2.237, 5.652], [8.869, 8.301, 5.266], [1.692, 8.263, 12.237], [10.222, 1.77, 7.574], [9.688, 6.905, 16.166], [7.169, 0.98, 11.512], [8.032, 10.035, 13.845], [7.6, 8.695, 7.553], [8.97, 0.29, 9.644], [2.43, 9.941, 7.177], [8.402, 7.868, 15.774], [5.197, 2.646, 18.146], [7.653, 6.947, 14.626], [6.049, 8.068, 19.231], [6.162, 9.089, 23.723], [2.413, 4.218, 18.505], [2.544, 5.685, 20.099], [2.664, 9.092, 23.725], [7.348, 4.167, 13.999], [5.357, 2.592, 15.082], [6.559, 10.005, 17.984], [1.307, 9.267, 16.669], [4.408, 6.686, 21.72], [7.958, 0.817, 17.508], [2.831, 3.485, 16.652], [4.406, 2.688, 23.297], [9.66, 6.65, 23.681], [0.91, 9.411, 21.911], [2.66, 3.837, 23.734], [8.197, 3.379, 18.065], [6.158, 1.395, 23.667], [1.012, 5.937, 17.875], [2.66, 0.026, 22.191], [0.902, 1.44, 21.712], [6.162, 0.026, 22.194], [4.406, 1.436, 21.711], [5.93, 0.274, 19.801], [9.661, 0.03, 22.197], [9.662, 9.094, 23.729], [9.688, 5.564, 19.951], [4.411, 9.409, 21.905], [7.91, 1.439, 21.715], [4.412, 7.942, 23.301], [0.769, 6.949, 19.698], [6.203, 4.39, 18.23], [0.908, 2.688, 23.301], [9.558, 4.95, 17.724], [6.155, 3.837, 23.724], [9.665, 1.762, 18.056], [7.876, 7.103, 19.634], [5.412, 4.573, 14.525], [7.913, 7.942, 23.302], [10.391, 1.587, 16.241], [6.158, 5.277, 22.2], [2.659, 5.278, 22.207], [4.367, 6.859, 19.608], [3.017, 3.009, 19.837], [0.911, 7.944, 23.306], [9.658, 1.398, 23.672], [7.809, 5.919, 18.086], [2.861, 0.016, 20.163], [6.25, 4.646, 16.325], [9.66, 5.28, 22.208], [7.914, 6.688, 21.719], [3.973, 1.711, 16.236], [5.187, 0.123, 16.791], [6.121, 5.56, 20.062], [7.911, 4.162, 21.914], [7.914, 9.411, 21.909], [2.455, 8.077, 19.069], [2.66, 6.649, 23.678], [9.859, 1.288, 11.892], [2.656, 1.395, 23.662], [0.909, 4.164, 21.919], [6.163, 6.646, 23.672], [1.766, 10.023, 18.559], [9.632, 8.1, 19.473], [4.406, 4.159, 21.909], [7.908, 2.691, 23.301], [9.658, 3.839, 23.734], [4.21, 1.443, 19.572], [2.953, 0.96, 17.893], [0.906, 6.691, 21.724], [4.724, 1.965, 11.956], [7.646, 2.599, 15.59], [4.108, 6.145, 14.907], [4.968, 10.073, 10.788], [2.396, 1.35, 14.973], [1.181, 3.287, 15.19], [4.288, 5.456, 18.23], [1.415, 7.18, 16.039], [3.253, 2.959, 12.086], [2.824, 5.819, 13.654], [5.491, 5.794, 12.423], [9.048, 9.151, 14.873], [8.298, 1.034, 14.265], [1.203, 5.573, 14.585], [0.414, 3.456, 18.325], [9.221, 5.3, 14.029], [0.072, 0.364, 19.091], [0.671, 10.42, 14.982], [7.576, 8.474, 17.001], [6.916, 7.573, 12.689]]}, "structure_after_r2SCAN": {"cell_angstrom": [10.5, 10.5, 29.0], "elements": "Si O O Si O O Si O O O O O O O O O O O Si Si O Si O O O O Si Si O O Si O O Si Si O Si O Si Si O O O O Si Si O O O O O O O Si Si O O O Si Si Si O O Si O O O Si O O O Si O O O O Hf O O O O Hf O O O O Hf O O O O O O Hf O Hf O O Hf O O O O Hf Hf Hf Hf Hf O Hf Hf Hf Hf O Hf Hf Hf O Hf O O O O Hf O Hf O O O O O O O O O O Hf O O Hf O Hf O O O Sm O O O Sm O Sm Ga Ga O O O O O Sm O Sm O Sm", "tags": "00100110100011011001000010011011101100100111100001101101110010010111010111121121111211222212122221221222112121112122112211122111221212221122211211111111111111111111", "positions_angstrom": [[9.808, 4.388, 6.062], [6.827, 3.411, 7.856], [8.789, 6.65, 12.022], [0.954, 9.727, 6.509], [6.502, 7.398, 5.513], [4.958, 6.671, 9.911], [2.993, 4.484, 9.22], [2.878, 5.903, 8.418], [8.521, 7.695, 9.826], [0.759, 0.532, 5.523], [5.803, 4.938, 6.065], [9.678, 7.114, 7.517], [6.499, 9.554, 13.656], [3.352, 8.52, 9.195], [9.866, 4.404, 7.676], [0.354, 8.096, 11.11], [10.343, 5.79, 9.915], [4.779, 7.23, 7.35], [6.358, 0.833, 6.497], [8.678, 0.433, 11.203], [8.28, 4.0, 5.667], [10.03, 7.358, 5.954], [0.396, 3.266, 5.569], [7.738, 0.859, 7.396], [6.117, 4.343, 10.312], [0.888, 8.255, 5.828], [6.811, 3.658, 6.259], [9.706, 7.021, 10.764], [2.498, 9.582, 11.402], [4.859, 0.7, 7.213], [10.489, 4.343, 9.177], [2.553, 6.938, 11.938], [9.894, 3.291, 10.265], [3.263, 0.778, 7.648], [5.8, 3.31, 9.094], [3.502, 4.678, 10.777], [3.914, 7.117, 8.693], [10.159, 9.804, 7.531], [5.652, 1.039, 10.995], [6.037, 6.415, 6.708], [4.265, 3.652, 8.674], [3.353, 4.093, 13.457], [5.816, 1.788, 9.572], [1.541, 3.872, 9.029], [4.993, 5.372, 10.906], [0.844, 1.93, 6.374], [7.196, 6.24, 7.867], [6.655, 10.052, 5.516], [10.175, 5.834, 5.387], [10.38, 3.56, 12.976], [9.334, 4.022, 15.674], [2.39, 1.992, 6.937], [1.343, 8.598, 13.6], [3.504, 9.812, 10.163], [7.415, 8.677, 5.91], [8.615, 9.617, 12.211], [1.677, 2.398, 11.43], [3.186, 0.647, 9.272], [9.21, 0.554, 8.043], [8.287, 7.394, 8.285], [0.113, 2.704, 11.637], [6.299, 2.237, 5.652], [8.869, 8.301, 5.266], [1.691, 8.292, 12.049], [10.222, 1.77, 7.574], [9.457, 6.789, 15.954], [7.195, 1.019, 11.487], [7.994, 10.066, 13.759], [7.6, 8.695, 7.553], [8.96, 0.279, 9.622], [2.43, 9.941, 7.177], [8.25, 7.851, 15.639], [5.18, 2.792, 17.81], [7.368, 7.068, 14.479], [5.894, 8.347, 18.892], [6.056, 9.353, 23.317], [2.378, 4.467, 18.165], [2.464, 5.93, 19.722], [2.558, 9.356, 23.319], [7.175, 4.255, 13.731], [5.234, 2.773, 14.737], [6.495, 10.211, 17.711], [1.307, 9.414, 16.289], [4.303, 6.95, 21.315], [7.935, 0.973, 17.219], [2.908, 3.618, 16.358], [4.301, 2.953, 22.891], [9.555, 6.914, 23.276], [0.805, 9.675, 21.506], [2.555, 4.101, 23.329], [8.098, 3.559, 17.921], [6.052, 1.66, 23.262], [0.972, 6.107, 17.511], [2.555, 0.29, 21.786], [0.797, 1.705, 21.306], [6.057, 0.291, 21.789], [4.301, 1.7, 21.306], [5.844, 0.503, 19.457], [9.556, 0.294, 21.792], [9.556, 9.358, 23.324], [9.661, 5.751, 19.529], [4.306, 9.673, 21.5], [7.805, 1.704, 21.31], [4.307, 8.207, 22.896], [0.675, 7.164, 19.289], [6.162, 4.553, 17.988], [0.802, 2.952, 22.896], [9.476, 5.162, 17.426], [6.05, 4.101, 23.319], [9.614, 1.974, 17.806], [7.734, 7.391, 19.186], [5.305, 4.798, 14.301], [7.808, 8.207, 22.896], [10.551, 1.545, 16.139], [6.053, 5.541, 21.795], [2.554, 5.542, 21.802], [4.237, 7.115, 19.227], [2.938, 3.214, 19.46], [0.806, 8.209, 22.901], [9.553, 1.662, 23.267], [7.678, 6.068, 17.779], [2.747, 0.211, 19.749], [6.139, 4.801, 16.08], [9.555, 5.544, 21.802], [7.808, 6.953, 21.314], [3.919, 1.857, 15.897], [5.218, 0.336, 16.421], [5.99, 5.825, 19.68], [7.806, 4.427, 21.509], [7.809, 9.676, 21.504], [2.393, 8.28, 18.585], [2.555, 6.914, 23.272], [9.916, 1.235, 11.843], [2.551, 1.659, 23.257], [0.804, 4.428, 21.514], [6.058, 6.911, 23.267], [1.625, 10.243, 18.16], [9.545, 8.302, 19.07], [4.3, 4.424, 21.504], [7.803, 2.955, 22.896], [9.552, 4.104, 23.328], [4.1, 1.642, 19.204], [2.874, 1.116, 17.483], [0.801, 6.955, 21.318], [4.674, 1.789, 11.988], [7.398, 2.617, 15.429], [3.778, 6.392, 14.713], [5.057, 10.01, 10.707], [2.443, 1.57, 14.37], [1.036, 3.412, 15.129], [4.163, 5.697, 17.847], [1.928, 7.312, 15.74], [3.108, 2.48, 12.576], [2.638, 5.799, 13.348], [5.37, 5.844, 12.39], [8.934, 9.106, 14.753], [8.46, 1.028, 14.165], [1.059, 5.69, 14.362], [0.424, 3.645, 17.832], [9.09, 5.391, 13.882], [-0.042, 0.572, 18.849], [0.506, 10.526, 14.559], [7.565, 8.553, 16.93], [6.743, 7.749, 12.424]]}, "notes_on_the_results": {"known_limit": "Where our DFT code holds a lanthanide's 4f shell in the core, it uses pslibrary's PAW files with an added f projector. That projector was set by agreement with VASP, so a repeat in VASP isn't wholly independent. "}, "run_times": ["melt and quench of 2 cells with the learned potential PET-MAD, 64 runs (164 atoms): 3,313 to 5,301 s each on 4 vCPUs (AMD EPYC, Intel Xeon).", "r²SCAN relaxation in our DFT code, 128 runs (164 atoms): 157 to 1,051 s each on 16 vCPUs (AMD EPYC, Intel Xeon).", "HSE06 single point in our DFT code, 4 runs (164 atoms): 526 to 1,251 s each on 16 vCPUs (AMD EPYC, Intel Xeon)."]}